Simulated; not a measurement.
{"title": "The residual resistivity of MoSi2 (C11b) with H between the sites, 12.2 for each 100 of all its sites", "composition, at.%": {"Mo": 29.7, "Si": 59.4, "H": 10.8}, "the perfect crystal": "MoSi2 (C11b), I4/mmm (139)", "series": ["The residual resistivity of MoSi2 (C11b) with H between the sites", "The residual resistivity of MoSi2 (C11b) with defects, about 12 for each 100 of all the crystal's sites", "The residual resistivity of conductors with H between the sites, about 12 for each 100 of all the crystal's sites"], "method": "The Kubo–Greenwood formula, summed by our own script on the levels and velocities of plane-wave PAW DFT in VASP 6.6.1, in r²SCAN, PBEsol and LDA, all on structures that PBEsol relaxed at 400 eV on 2×2×2 k-points. Each method has one self-consistent run on each cell, on 8 other inequivalent k-points, at 400 eV, with a Gaussian smearing of 0.1 eV and the PBE PAW datasets H, Si and Mo. The runs have no spin, and no moments were tried. A periodic cell conducts perfectly by itself, so each one's conductivity, as a mean over directions, was summed with an added scattering rate η of 0.1 to 0.5 eV (a Lorentzian's half width), and fitted to 1/(ρ + aη) + cη. The result is the cells' mean ρ, and the extrapolation is our own. The atoms are at rest, so it leaves out phonons, as well as grain boundaries, surfaces, spin–orbit coupling and localisation beyond the cell.", "structures found by": "Three supercells of different shapes each had 63 Mo and 126 Si sites. In each, 23 H atoms were put at random, but at least 2.1 Å apart, on images of one place. That place is the lowest that the learned potential PET-MAD found for a lone one, by relaxing it from 8 holes and points between neighbours. Each cell was shaken and relaxed on PET-MAD, and PBEsol then relaxed its atoms and its cell. The disorder is frozen in, and wasn't annealed. We didn't calculate whether the crystal would hold so much, or would hold it in this form, so a real film may instead have other defects, clusters or a second phase.", "our tests": "We compared about 680 of our results with about 3 defects for each 100 sites, in PBEsol, with the dilute limit by another method and program, which they needn't match exactly. In hosts with ample carriers, about 530 defects with no spin gave a median of 0.99 times that limit, with four fifths between 0.78 and 1.22 times, and all between 0.3 and 2.5. Another 70 weak scatterers, whose limit is under 5 µΩ·cm, gave 0.8 to 2.3 times, and 34 that were run with spin 0.2 to 1.9. In semimetals and other hosts with few carriers, 46 gave 0.1 to 3.3 times. That leaves out the cases that we call unresolved and ten whose guests lay in another place, and no larger amount was compared. The functionals share these errors, so their spread is no bound on them.", "lab check": "This method narrowly passed its lab check on crystals. r²SCAN (or PBEsol, for three with moments) was off by a factor of 1.32 on average, where our limit for passing is 1.35, against the measured residual resistivities of 21 crystals with 2 to 26% of vacancies or solutes. It gave 0.6 to 1.3 times the measured value, but 3.5 times for one nitride whose perfect crystal is unstable. It put in the right order all ten pairs that differ only in amount, and whose measured values differ by over 20%. None had interstitials or exchanged atoms, and none was of NiAl, TiN, Ru, Mo, Rh or Ir.", "doubts": ["The perfect crystal should give zero, but gives 3.7 µΩ·cm in r²SCAN, 3.2 µΩ·cm in PBEsol and 3.1 µΩ·cm in LDA, as the fit can take low transitions between a crystal's own bands for scattering. This value may be too high by about as much.", "Some of these results are doubtful; see the notes after them."], "results": {"r²SCAN": {"the residual resistivity, in µΩ·cm": 15.4, "the same from each cell alone, µΩ·cm": [15.5, 13.5, 17.2], "the same from η of 0.2 to 0.6 eV, µΩ·cm": 17.7, "the same for the perfect crystal, which should give zero, µΩ·cm": 3.7, "states at the Fermi level, per eV and atom": 0.23, "the perfect crystal's states there": 0.068}, "PBEsol": {"the residual resistivity, in µΩ·cm": 13.5, "the same from each cell alone, µΩ·cm": [12.8, 11.7, 16.0], "the same from η of 0.2 to 0.6 eV, µΩ·cm": 16.2, "the same for the perfect crystal, which should give zero, µΩ·cm": 3.2, "states at the Fermi level, per eV and atom": 0.24, "the perfect crystal's states there": 0.081}, "LDA": {"the residual resistivity, in µΩ·cm": 13.2, "the same from each cell alone, µΩ·cm": [12.3, 11.4, 15.8], "the same from η of 0.2 to 0.6 eV, µΩ·cm": 15.8, "the same for the perfect crystal, which should give zero, µΩ·cm": 3.1, "states at the Fermi level, per eV and atom": 0.24, "the perfect crystal's states there": 0.082}}, "the methods' range, as % of their mean": 16, "the resistivity over the number of defects for each 100 of all the sites, µΩ·cm": {"r²SCAN": 1.3, "PBEsol": 1.1, "LDA": 1.1}, "each element's rough share of the states at the Fermi level within the atoms' spheres, in r²SCAN, %": {"Mo": 71, "Si": 29, "H": 0}, "the relaxed cells, in PBEsol": {"density, g/cm³": 6.16, "the perfect crystal's density, g/cm³": 6.35, "swelling over the perfect crystal with as many sites, % by volume (unsure by 0.5 points or more)": 3.2, "a guest's mean number of host atoms within 1.25 times its distance from the second nearest": {"Si": 2.1, "Mo": 2.0}, "the largest principal strain of any cell against the perfect crystal, at equal volumes, % (unsure by up to 2 points)": 0.2, "rms move of the atoms from their sites, Å": 0.09, "shortest and typical distance from an atom of the first element to the nearest of the second, Å": {"H–H": [2.04, 2.87], "H–Mo": [1.82, 1.85], "H–Si": [1.71, 1.8], "Mo–Mo": [3.17, 3.21], "Mo–Si": [2.46, 2.56], "Si–Si": [2.43, 2.55]}}, "the first cell": {"vectors, Å": [[-11.306, 4.837, 3.938], [6.462, 9.667, 7.889], [1.608, 8.064, -11.836]], "atoms, Å": [["H", 3.28, 14.47, -0.91], ["H", -9.67, 4.84, 2.97], ["H", 1.69, 16.12, -4.91], ["H", 1.62, 9.63, -0.89], ["H", -3.26, 14.5, 8.82], ["H", -0.08, 14.52, 0.88], ["H", -3.24, 17.73, -0.91], ["H", -0.04, 11.29, 0.89], ["H", 4.85, 12.92, -0.86], ["H", -3.15, 8.05, -6.98], ["H", -1.71, 12.88, -4.86], ["H", -4.88, 6.48, 4.85], ["H", -1.59, 3.24, 0.88], ["H", -1.63, 9.66, -4.84], ["H", -1.74, 16.14, -3.06], ["H", 0.01, 8.12, 4.88], ["H", -3.25, 4.82, 3.07], ["H", -3.23, 11.3, -8.79], ["H", -4.84, 9.67, -0.89], ["H", 6.57, 14.55, 0.92], ["H", -1.49, 16.11, 3.08], ["H", -5.08, 16.13, 3.1], ["H", -4.87, 12.88, 4.84], ["Si", 1.66, 8.04, -9.18], ["Si", 1.66, 8.03, -6.58], ["Si", -1.48, 11.11, -9.28], ["Si", -1.6, 11.26, -6.58], ["Si", -1.62, 4.86, -1.32], ["Si", -1.58, 5.0, 1.33], ["Si", 0.03, 6.43, -5.21], ["Si", -0.01, 6.43, -2.64], ["Si", 1.66, 11.29, -9.2], ["Si", 1.64, 11.27, -6.61], ["Si", 1.61, 4.84, -1.32], ["Si", 1.62, 4.84, 1.3], ["Si", -6.5, 12.88, -5.25], ["Si", -6.49, 12.91, -2.66], ["Si", -6.47, 6.49, 2.62], ["Si", -5.03, 14.54, -6.55], ["Si", -4.84, 7.92, -1.36], ["Si", -4.87, 8.07, 1.3], ["Si", -3.39, 9.7, -5.27], ["Si", -3.23, 9.67, -2.63], ["Si", -3.42, 12.88, -5.29], ["Si", -3.25, 12.91, -2.64], ["Si", -3.24, 6.6, 2.58], ["Si", -1.5, 14.52, -6.56], ["Si", -1.62, 8.05, -1.31], ["Si", -1.6, 8.08, 1.29], ["Si", 0.16, 9.68, -5.28], ["Si", -0.01, 9.66, -2.64], ["Si", 0.11, 12.86, -5.28], ["Si", -0.03, 12.89, -2.65], ["Si", 0.03, 6.46, 2.63], ["Si", 1.64, 14.38, -6.58], ["Si", 1.61, 7.9, -1.35], ["Si", 1.6, 8.04, 1.32], ["Si", 3.23, 9.66, -5.26], ["Si", 3.19, 9.6, -2.69], ["Si", 3.25, 12.88, -5.26], ["Si", 3.22, 12.91, -2.7], ["Si", 3.21, 6.42, 2.64], ["Si", 3.23, 6.44, 5.21], ["Si", -8.06, 11.3, -1.3], ["Si", -8.05, 11.25, 1.29], ["Si", -8.1, 8.08, 6.58], ["Si", -6.5, 16.09, -2.66], ["Si", -6.48, 9.68, 2.64], ["Si", -6.48, 9.68, 5.25], ["Si", -4.86, 11.42, -1.35], ["Si", -4.86, 11.28, 1.32], ["Si", -4.88, 8.09, 6.57], ["Si", -3.43, 16.09, -2.61], ["Si", -3.25, 9.66, 2.64], ["Si", -3.25, 9.7, 5.24], ["Si", -1.64, 11.28, -1.33], ["Si", -1.78, 11.28, 1.35], ["Si", -1.74, 8.11, 6.55], ["Si", 0.1, 16.12, -2.63], ["Si", 0.0, 9.67, 2.64], ["Si", 0.01, 9.87, 5.27], ["Si", 1.6, 11.41, -1.38], ["Si", 1.74, 11.28, 1.38], ["Si", 1.82, 8.06, 6.54], ["Si", 3.24, 16.16, -2.66], ["Si", 3.23, 9.67, 2.67], ["Si", 3.25, 9.71, 5.24], ["Si", 4.62, 11.12, -1.43], ["Si", 4.84, 11.27, 1.36], ["Si", 6.45, 16.1, -5.26], ["Si", 6.52, 16.16, -2.68], ["Si", -6.49, 12.87, 2.62], ["Si", -6.62, 12.88, 5.29], ["Si", -4.89, 14.48, -1.31], ["Si", -4.86, 14.46, 1.28], ["Si", -5.02, 17.75, -1.36], ["Si", -4.84, 17.73, 1.27], ["Si", -4.87, 11.26, 6.59], ["Si", -4.89, 11.29, 9.16], ["Si", -3.27, 12.88, 2.65], ["Si", -3.1, 12.89, 5.3], ["Si", -1.65, 14.48, -1.32], ["Si", -1.78, 14.46, 1.34], ["Si", -1.48, 17.74, -1.35], ["Si", -1.61, 17.75, 1.3], ["Si", -1.63, 11.29, 6.59], ["Si", -1.59, 11.27, 9.15], ["Si", 0.0, 12.89, 2.67], ["Si", 0.01, 12.9, 5.26], ["Si", 1.51, 14.5, -1.37], ["Si", 1.73, 14.47, 1.36], ["Si", 1.62, 17.75, -1.33], ["Si", 1.5, 17.75, 1.32], ["Si", 1.66, 11.31, 6.58], ["Si", 1.61, 11.26, 9.16], ["Si", 3.25, 12.88, 2.68], ["Si", 3.24, 12.9, 5.26], ["Si", 5.02, 14.67, -1.43], ["Si", 4.76, 14.52, 1.4], ["Si", 4.85, 17.73, -1.33], ["Si", -1.43, 8.03, -6.54], ["Si", 4.84, 11.31, 6.57], ["Si", 0.06, 9.51, -10.51], ["Si", 6.47, 12.88, 2.67], ["Si", -0.01, 3.25, -2.65], ["Si", -4.86, 14.52, 6.58], ["Si", -5.02, 14.5, 9.21], ["Si", -3.27, 16.14, 2.59], ["Si", -3.23, 16.12, 5.29], ["Si", -1.63, 20.78, -1.36], ["Si", -8.07, 11.28, -6.59], ["Si", -1.59, 14.52, 6.58], ["Si", -7.93, 4.87, 1.3], ["Si", 0.18, 16.11, 2.61], ["Si", 0.0, 16.1, 5.26], ["Si", -6.58, 3.2, 2.59], ["Si", -4.91, 11.29, -6.59], ["Si", -4.83, 4.83, -1.31], ["Si", -4.86, 4.86, 1.27], ["Si", -3.22, 6.47, -5.21], ["Si", -3.21, 6.44, -2.64], ["Si", -3.19, 19.35, 2.61], ["Si", -9.51, 9.67, -2.57], ["Si", -9.69, 6.62, 2.6], ["Si", -9.69, 6.46, 5.25], ["Si", -8.06, 8.04, -1.29], ["Si", -8.05, 8.08, 1.29], ["Si", -6.48, 9.68, -5.24], ["Si", -6.48, 9.67, -2.64], ["Mo", -4.83, 14.5, 11.8], ["Mo", -3.23, 3.23, 0.01], ["Mo", -1.62, 4.84, -3.95], ["Mo", 0.01, 6.46, -7.9], ["Mo", 0.02, 3.23, 0.0], ["Mo", -9.67, 9.67, -0.01], ["Mo", -8.07, 4.83, 3.93], ["Mo", -6.45, 6.46, -0.01], ["Mo", -4.85, 8.06, -3.95], ["Mo", -3.24, 9.67, -7.89], ["Mo", -3.28, 12.9, -7.87], ["Mo", -3.23, 6.46, 0.01], ["Mo", -1.61, 8.05, -3.95], ["Mo", 0.02, 9.66, -7.89], ["Mo", 0.0, 12.89, -7.89], ["Mo", 0.0, 6.45, 0.0], ["Mo", 1.61, 8.05, -3.94], ["Mo", -8.08, 14.5, -3.96], ["Mo", 3.22, 12.89, -7.89], ["Mo", 3.22, 6.45, 0.0], ["Mo", -8.08, 11.28, -3.95], ["Mo", -8.08, 8.07, 3.94], ["Mo", -6.47, 9.67, 0.0], ["Mo", -4.87, 11.29, -3.94], ["Mo", -4.86, 8.08, 3.94], ["Mo", -3.22, 9.67, 0.0], ["Mo", -1.63, 11.29, -3.94], ["Mo", -1.63, 8.06, 3.95], ["Mo", -0.01, 9.67, 0.0], ["Mo", 1.62, 11.28, -3.94], ["Mo", 1.62, 8.06, 3.95], ["Mo", 3.23, 9.66, 0.02], ["Mo", 4.83, 11.27, -3.94], ["Mo", 4.83, 8.05, 3.94], ["Mo", -6.47, 12.89, -0.01], ["Mo", -4.87, 14.51, -3.96], ["Mo", -4.87, 17.73, -3.95], ["Mo", -4.86, 11.28, 3.94], ["Mo", -3.24, 12.89, -0.01], ["Mo", -1.62, 14.52, -3.97], ["Mo", -3.23, 9.69, 7.88], ["Mo", -1.63, 11.29, 3.93], ["Mo", 0.0, 12.9, -0.02], ["Mo", 1.61, 14.51, -3.96], ["Mo", 0.01, 9.68, 7.87], ["Mo", 1.63, 11.29, 3.94], ["Mo", 3.22, 12.86, 0.02], ["Mo", 4.85, 14.52, -3.94], ["Mo", 3.25, 9.68, 7.88], ["Mo", 4.85, 11.29, 3.95], ["Mo", -4.82, 17.76, 3.96], ["Mo", -4.87, 14.52, 3.94], ["Mo", -3.24, 16.1, 0.0], ["Mo", -3.23, 12.87, 7.88], ["Mo", -1.63, 14.49, 3.94], ["Mo", 0.02, 16.13, -0.02], ["Mo", 0.01, 12.89, 7.89], ["Mo", 1.62, 14.5, 3.94], ["Mo", 3.24, 16.1, -0.01], ["Mo", -3.23, 19.34, -0.01], ["Mo", -3.22, 16.12, 7.89], ["Mo", -1.62, 17.73, 3.94], ["Mo", 0.0, 19.34, -0.01]]}, "notes_on_the_results": {"doubts": ["In LDA a higher range of η moves the value by over 20%.", "The perfect crystal has few or slow carriers, which so few k-points sample poorly, so with few or weak defects the value may be off severalfold."]}, "run_times": ["relaxations with the learned potential PET-MAD, and not DFT, 5 runs (55 to 212 atoms): 38 to 216 s each on 4 vCPUs (AMD EPYC, Intel Xeon).", "PBEsol relaxation, in VASP, 4 runs (189 to 212 atoms): 218 to 1,710 s each on 32 vCPUs (AMD EPYC).", "r²SCAN single point with optical matrix elements, in VASP, 6 runs (189 to 212 atoms): 730 to 1,618 s each on 32 vCPUs (AMD EPYC, Intel Xeon).", "PBEsol single point with optical matrix elements, in VASP, 6 runs (189 to 212 atoms): 649 to 1,014 s each on 32 vCPUs (AMD EPYC, Intel Xeon).", "LDA single point with optical matrix elements, in VASP, 6 runs (189 to 212 atoms): 639 to 1,541 s each on 32 vCPUs (AMD EPYC)."]}